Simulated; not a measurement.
{"formula": "Sr2Cu4GeP3", "space_group": "P-4m2", "property": "electric field gradients and quadrupole couplings", "method": {"name": "r²SCAN", "program": "dft", "known_error": "In our tests on 74 crystals, 83 quadrupole couplings of various elements lay typically 10% from the measured ones, and within 25% four times in five, though small ones can be far off."}, "notes": ["The gradients are for atoms at rest. Vzz is the tensor's principal value of largest size. A coupling is the size of eQVzz/h, for the isotope's tabulated quadrupole moment Q (Stone, IAEA, INDC(NDS)-0833, 2021). A site's number counts its element's sites in the structure's order."], "caution": "Some of these results are doubtful; see the notes after them.", "values": {"sites": {"Sr": {"Vzz_1e21_V_per_m2": 2.22, "asymmetry": 0.61, "isotope": "87Sr", "quadrupole_coupling_size_MHz": 16.4, "highest_NQR_line_MHz": 2.65}, "Cu1": {"Vzz_1e21_V_per_m2": 0.82, "asymmetry": 0.0, "Vzz_axis": "along c", "isotope": "63Cu", "quadrupole_coupling_size_MHz": 4.37, "highest_NQR_line_MHz": 2.18}, "Cu2": {"Vzz_1e21_V_per_m2": 0.93, "asymmetry": 0.0, "Vzz_axis": "along c", "isotope": "63Cu", "quadrupole_coupling_size_MHz": 4.97, "highest_NQR_line_MHz": 2.48}, "Cu3": {"Vzz_1e21_V_per_m2": -3.46, "asymmetry": 0.28, "Vzz_axis": "along c (towards a neighbouring P)", "isotope": "63Cu", "quadrupole_coupling_size_MHz": 18.4, "highest_NQR_line_MHz": 9.32}, "Ge": {"Vzz_1e21_V_per_m2": -20.2, "asymmetry": 0.0, "isotope": "73Ge", "quadrupole_coupling_size_MHz": 95.9, "highest_NQR_line_MHz": 16.0}, "P1": {"Vzz_1e21_V_per_m2": -6.22, "asymmetry": 0.0}, "P2": {"Vzz_1e21_V_per_m2": 1.01, "asymmetry": 0.5}}}, "structure": {"cell": {"a": 4.132, "c": 10.004}, "sites": [["Sr", "2g", 0, 0.5, 0.2417], ["Cu", "1a", 0, 0, 0], ["Cu", "1b", 0.5, 0.5, 0], ["Cu", "2g", 0, 0.5, 0.6338], ["Ge", "1c", 0.5, 0.5, 0.5], ["P", "1d", 0, 0, 0.5], ["P", "2g", 0, 0.5, 0.8711]], "relaxed_in": "r²SCAN", "starting_structure": "a calculated one from the Alexandria database"}, "ground_state": {"method": "r²SCAN", "program": "dft", "energy_above_hull_meV_per_atom": 31, "magnetic_order": "none"}, "notes_on_the_results": {"notes": ["By Löwdin's projections, Cu1's d orbitals hold 9.72 electrons, and dxy + dx²−y² − (dxz + dyz)/2 − dz² is +0.02, with z along the axis of Vzz; Cu2's d orbitals hold 9.72 electrons, and dxy + dx²−y² − (dxz + dyz)/2 − dz² is +0.02, with z along the axis of Vzz; Cu3's d orbitals hold 9.68 electrons, and dxy + dx²−y² − (dxz + dyz)/2 − dz² is −0.01, with z along the axis of Vzz. These counts move charge from anions to cations, so they compare only between sites with like neighbours, and to about 0.03 electron. A positive imbalance makes Vzz more positive, but uneven p orbitals, which aren't counted, often outweigh it.", "At Sr, Ge, P1 and P2, a coarser mesh of k-points may change the gradient by up to a quarter, or by 0.04 × 10²¹ V/m² where it is small."]}, "run_times": {"this_property": ["r²SCAN single point with electric field gradients, 2 runs (10 atoms): 21 s (1,152 k-points) and 34 s (2,312 k-points) on 16 vCPUs (AMD EPYC).", "r²SCAN single point (10 atoms, 576 k-points): 53 s on 4 vCPUs (AMD EPYC).", "Together these used 18 vCPU-minutes."]}}